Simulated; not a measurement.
{"formula": "BaYAuSe3", "space_group": "P2_1/m", "property": "orbital make-up of the electronic states", "method": {"name": "r²SCAN+rVV10, with Löwdin's projections of the states", "program": "our DFT code", "known_error": "In our tests on 61 crystals, our DFT code and VASP agreed within 0.05 eV on a centre and 1 point on a share nine times in ten, but another choice of orbitals often changes a share by 10 to 60% of itself, and typically moves a centre by 0.1 eV, or by 0.3 for an early metal's d and 0.7 for a metal's p."}, "notes": ["Our DFT code projects the states on free atoms' orbitals, made orthogonal by Löwdin's method, and our own script averages over energy, so counts and shares are approximate.", "A shell's centre is the mean energy of the middle 80% of its filled states, over all its element's atoms, and its marks are the means around their 10% and 90% points. Its count includes its share of the bonds, so a formally empty shell has one too.", "Energies are from the valence-band top, and states are counted down to −12 eV, or −17 for Ba 5p, Y 4d and Se 4p. A shell may have gaps between its marks, so its centre is a mean and needn't be a level. Weight in a distant band can pull a mark far out, and the centre too.", "The shares of the highest filled and the lowest empty state are means over any states that are degenerate with them. Those within 0.3 eV can differ, since a flatter band nearby can outweigh that state.", "The rest of the states lies in shells that aren't named, such as most elements' outer s, or in no orbital, as between the atoms. At the lowest empty state it is so large that the named shells are a poor description. Most metals' empty p shells aren't projected on, so their neighbours' counts and shares take in part of that weight.", "The empty d shell of Ba is projected on for the shares, and not for the counts.", "The d shells of Ba and Y are wide enough to take in part of the neighbours' states, so their weight in the filled states can be too high.", "These states are calculated without spin–orbit coupling, which would split Au 5d, Ba 5p and Se 4p."], "caution": "The crystal's structure or ground state is in some doubt; see the notes after the results.", "structure": {"cell": {"a": 8.549, "b": 4.199, "c": 9.481, "beta": 105.96}, "sites": [["Ba", "2e", 0.2069, 0.25, 0.2513], ["Y", "2e", 0.6803, 0.25, 0.1616], ["Au", "2e", 0.098, 0.25, 0.5895], ["Se", "2e", 0.0987, 0.25, 0.8684], ["Se", "2e", 0.5534, 0.25, 0.8479], ["Se", "2e", 0.7366, 0.25, 0.471]], "relaxed_in": "r²SCAN+rVV10", "starting_structure": "a calculated one from the Alexandria database"}, "values": {"filled_shells": {"Ba 5p": {"electrons_per_atom": 6.0, "centre_eV": -13.15, "lower_mark_eV": -13.9, "upper_mark_eV": -12.2}, "Y 4d": {"electrons_per_atom": 1.8, "centre_eV": null, "lower_mark_eV": null, "upper_mark_eV": -1.6}, "Au 5d": {"electrons_per_atom": 9.7, "centre_eV": -3.88, "lower_mark_eV": -5.1, "upper_mark_eV": -1.6}, "Se 4p": {"electrons_per_atom": 4.9, "centre_eV": -2.68, "lower_mark_eV": -4.8, "upper_mark_eV": -1.1}}, "shares_within_0.3_eV_of_the_valence_band_top_percent": {"Se 4p": 63, "Au 5d": 28, "Ba 5d": 4, "Y 4d": 3, "the rest": 2}, "shares_within_0.3_eV_of_the_conduction_band_bottom_percent": {"Se 4p": 26, "Ba 5d": 24, "Y 4d": 19, "Au 5d": 1, "the rest": 30}, "shares_of_the_highest_filled_state_percent": {"Se 4p": 68, "Au 5d": 26, "Ba 5d": 3, "Y 4d": 1, "the rest": 1}, "shares_of_the_lowest_empty_state_percent": {"Se 4p": 31, "Ba 5d": 16, "Y 4d": 5, "Au 5d": 2, "the rest": 46}}, "ground_state": {"method": "r²SCAN+rVV10", "program": "our DFT code", "energy_above_hull_meV_per_atom": 32, "magnetic_order": "none"}, "notes_on_the_results": {"notes": ["Part of Y 4d lies far down, among the s bands, which pull its lower mark down to −11.5 eV, and can pull its centre too, which comes out at −3.62 eV, so neither is given as a value.", "The highest energy at which Ba 5p holds most of the states is −13.02 eV, with no empty range between that and the next filled states.", "The remaining notes are on the crystal's structure and ground state.", "Another structure of this formula, one built by analogy with a form of BaGdAuSe₃, in space group Cmcm, lies 16 meV per atom below the crystal.", "At its size, the gap in r²SCAN+rVV10 is typically 20 to 40% too narrow, by our tests, and can be under half the real one."]}, "run_times": {"this_property": ["Our DFT code, r²SCAN+rVV10 single point with density of states, 2 runs (12 atoms, 112 k-points, 546-point k-mesh for the density of states): 36 to 38 s each on 16 vCPUs (AMD EPYC).", "Of these, the runs added for the analysis of the shells (methods run: r²SCAN+rVV10) used 9.6 vCPU-minutes.", "Of these, the runs added for the analysis of the band edges (methods run: r²SCAN+rVV10) used 10 vCPU-minutes.", "A calculation may also rest on runs that weren't added for it."]}}